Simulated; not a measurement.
{"molecule": "MoClBr3", "what": "The cross section and rate for the ionisation of tribromochloromolybdenum by electrons, with its polarisability, in the gas", "formula": "Br3ClMo", "about": "Each species is calculated as one molecule in vacuum, in its lowest form found. Molecules are chosen to fill series, and some have never been made.", "series": ["The ions of MClBr3, in the gas", "The ions of MoClₙBr3, in the gas", "The ions of MoCl₄₋ₙBrₙ, in the gas", "The ions of MoClBrₙ, in the gas"], "method": {"structure": "The lowest form found of the neutral, a triplet, from starts that the learned potential OrbMol-v2 proposed. It was relaxed in ωB97X-D3(BJ), in PySCF.", "cross_section": "The binary-encounter-Bethe (BEB) model of Kim and Rudd (Phys. Rev. A 50, 3954), a formula with no fitted constant, on the binding and kinetic energies of Hartree–Fock orbitals from PySCF 2.15.1. Those are in def2-TZVP. The level with the largest share (76%) of the orbital that ωB97X-D3(BJ)'s ion lacks is moved to ωB97M-V's vertical ionisation energy, as is any that lies above that, and the others keep Hartree–Fock's energies, which are often too deep. The rates depend strongly on those levels, so they're rougher than the peak. It's the total over all the ions that a collision gives, but leaves out excitation followed by autoionisation. Orbitals of like energies are listed together. Atoms beyond Ne have that basis uncontracted, and SBKJC core potentials, after Huo and Kim (Chem. Phys. Lett. 319, 576). Ionisation from those cores is left out.", "on_G₀W₀'s_levels": "The same sum, on ωB97X-D3(BJ)'s orbitals in that basis, with their binding energies from PySCF's G₀W₀ (density-fitted, by analytic continuation), and with no level moved. Each estimates a band of the photoelectron spectrum, without spin–orbit coupling, though beyond about 20 eV a real band often breaks up into satellites. Levels that DFT puts deeper than 40 eV only keep DFT's energies, and are marked so. A level's make-up is Löwdin's, in the free atoms' orbitals. Each spin has levels of its own, which only roughly stand for the ion's multiplets.", "dipole_and_polarisability": "ωB97M-V without its VV10 term, in PySCF, with all electrons in x2c-TZVPPall and diffuse functions. The polarisability is the electronic part alone, from the dipole in small static fields."}, "checks_against_measurements": ["On 1 measured peak cross section of a transition metal's compound, BEB on Hartree–Fock's levels is off by 0.30 Å² (2.0%), but that is too few to judge. BEB on G₀W₀'s levels is off by 9.7%.", "The rates, and the cross sections away from the peak, aren't checked.", "On 23 measured first photoelectron bands of transition metals' compounds (mostly closed shells), G₀W₀ is off by a mean of 0.25 eV (2.6%) and at most 0.7 eV, which passes the limit of 5% that was set beforehand. Their deeper levels aren't checked.", "On 16 measured polarisabilities (of hydrides, halides, three metallocenes and OsO4), ωB97M-V is off by a mean of 0.31 Å³ (3.6%), which passes the limit of 6% that was set beforehand, as do its trends. It had no case like this one, so this counts as unchecked."], "vertical_ionisation_energy_eV": {"ωB97M-V": 8.83, "PBE0-D3(BJ)": 8.59, "r²SCAN-D4": 8.33, "B2GP-PLYP-D3(BJ)": 8.23, "CCSD(T)": 8.49}, "Hartree–Fock_orbitals_[binding_eV,kinetic_eV,electrons]": [[10.9, 33.7, 2, "moved to the ionisation energy"], [11.5, 18.9, 1], [11.8, 19.2, 3], [12.1, 20.0, 2], [12.8, 17.5, 4], [13.4, 22.5, 2], [13.7, 22.4, 2], [14.0, 24.1, 2], [14.1, 20.8, 2], [14.3, 27.2, 2], [15.2, 27.9, 2], [16.5, 43.1, 2], [28.5, 14.5, 6], [30.0, 15.9, 2], [52.4, 50.5, 3], [56.4, 50.2, 3], [84.3, 33.2, 1], [87.5, 32.9, 1]], "BEB_cross_section_Å²": {"10 eV": 0.203, "12 eV": 0.618, "15 eV": 2.88, "20 eV": 7.66, "30 eV": 13.4, "50 eV": 17.6, "70 eV": 18.2, "100 eV": 17.3, "200 eV": 13.3, "500 eV": 7.63, "1000 eV": 4.58}, "its_peak": {"eV": 67, "Å²": 18.2}, "BEB_rate_coefficient_for_Maxwellian_electrons_m³_per_s": {"kT = 2 eV": {"value": 4.9e-16, "with_the_methods'_highest_and_lowest_ionisation_energies": [4.9e-16, 6.1e-16]}, "kT = 3 eV": {"value": 4e-15, "with_the_methods'_highest_and_lowest_ionisation_energies": [4e-15, 4.5e-15]}, "kT = 5 eV": {"value": 2.6e-14, "with_the_methods'_highest_and_lowest_ionisation_energies": [2.6e-14, 2.8e-14]}, "kT = 10 eV": {"value": 1.4e-13, "with_the_methods'_highest_and_lowest_ionisation_energies": [1.4e-13, 1.4e-13]}}, "on_G₀W₀'s_levels": {"G₀W₀_levels_[binding_eV,kinetic_eV,electrons,make-up]": [[8.9, 43.7, 2, "47% Br 4p, 42% Mo 4d"], [10.7, 19.2, 1, "100% Br 4p"], [11.0, 19.6, 3, "89% Br 4p"], [11.2, 20.2, 2, "82% Br 4p"], [11.9, 18.4, 4, "84% Br 4p"], [12.2, 21.1, 2, "58% Br 4p, 38% Cl 3p"], [12.6, 22.9, 2, "48% Br 4p, 32% Cl 3p"], [13.0, 21.0, 2, "82% Br 4p"], [13.0, 27.2, 4, "50% Br 4p, 31% Mo 4d"], [13.4, 31.4, 2, "51% Mo 4d, 28% Cl 3p"], [13.8, 28.9, 2, "72% Cl 3p"], [24.4, 14.8, 6, "90% Br 4s"], [25.2, 15.8, 2, "84% Cl 3s"], [47.2, 50.2, 3, "98% Mo 4p", "DFT's"], [48.8, 50.1, 3, "99% Mo 4p", "DFT's"], [75.2, 33.2, 2, "98% Mo 4s", "DFT's"]], "BEB_cross_section_Å²": {"10 eV": 0.16, "12 eV": 0.872, "15 eV": 4.3, "20 eV": 9.76, "30 eV": 16.2, "50 eV": 20.5, "70 eV": 21.0, "100 eV": 19.8, "200 eV": 15.0, "500 eV": 8.52, "1000 eV": 5.09}, "its_peak": {"eV": 64, "Å²": 21.0}, "BEB_rate_coefficient_for_Maxwellian_electrons_m³_per_s": {"kT = 2 eV": 6.5e-16, "kT = 3 eV": 5.4e-15, "kT = 5 eV": 3.4e-14, "kT = 10 eV": 1.7e-13}, "agreement": "Its first level, at 8.89 eV, is within 1% of ωB97M-V's vertical ionisation energy without its spin–orbit shift. Its peak is 15% above that on Hartree–Fock's levels, and its rate at kT = 3 eV is 33% above theirs."}, "in_ωB97M-V": {"dipole_moment_D": 0.1, "mean_polarisability_Å³": 19.0}, "atoms_in_ωB97X-D3(BJ)_Å": "Mo 0.000 0.000 0.000; Cl 0.427 -2.025 -0.801; Br -2.306 0.238 0.441; Br 0.642 1.653 -1.557; Br 1.189 0.361 2.007", "run_times": ["ωB97X-D3(BJ) relaxations of a neutral species, with its vibrations, and its single points in four functionals and with spin–orbit coupling, and its ions at that structure, its Hartree–Fock orbitals and its dipole in small fields, in PySCF (5 atoms): 3,499 s on 8 vCPUs (Intel Xeon).", "ωB97X-D3(BJ) single points of a neutral and its cation, with the neutral's Hartree–Fock orbitals and G0W0 levels, in PySCF (5 atoms): 267 s on 8 vCPUs (Intel Xeon)."]}